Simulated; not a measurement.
{"formula": "ScTi3Sn2N2", "space_group": "P3m1", "property": "Bader charges", "method": {"name": "r²SCAN, with Bader's analysis of the density", "program": "our DFT code", "known_error": "In our tests on over 100 crystals, our DFT code's and VASP's mean charges of an element differed by 0.01 e in the median, and by about 0.3 e at most, in perchlorates, where our DFT code's match a calculation with all the electrons."}, "notes": ["Sites are numbered by element in the order of the structure's list, and are given only where an element's atoms differ by 0.05 e or more.", "A Bader charge is not an oxidation state: in a salt it's usually smaller, and in an alloy it also counts how the atoms share the space.", "Our own script averages the atoms' charges, and gives any maximum of the density on a bond between two like atoms of a non-metal or metalloid to those atoms.", "Electrons between the atoms, as in an electride, count as an atom's unless the density has a maximum there.", "The values leave out spin–orbit coupling."], "structure": {"cell": {"a": 3.182, "c": 13.685}, "sites": [["Sc", "1a", 0, 0, 0], ["Ti", "1a", 0, 0, 0.3475], ["Ti", "1b", "1/3", "2/3", 0.4988], ["Ti", "1b", "1/3", "2/3", 0.8329], ["Sn", "1a", 0, 0, 0.6669], ["Sn", "1b", "1/3", "2/3", 0.1792], ["N", "1c", "2/3", "1/3", 0.4228], ["N", "1c", "2/3", "1/3", 0.9123]], "relaxed_in": "r²SCAN", "starting_structure": "a calculated one from the Open Quantum Materials Database"}, "values": {"mean_charges_e": {"Sc": 1.53, "Ti": 1.45, "Sn": -0.97, "N": -1.97}, "charges_of_unlike_sites_e": {"Sn1": -0.94, "Sn2": -1.0}, "mean_basin_volumes_Å3": {"Sc": 10.5, "Ti": 10.2, "Sn": 26.8, "N": 12.8}}, "ground_state": {"method": "r²SCAN", "program": "our DFT code", "energy_above_hull_meV_per_atom": 36, "magnetic_order": "none"}, "run_times": {"this_property": ["Our DFT code, r²SCAN single point with Bader charges (8 atoms, 972 k-points): 34 s on 4 vCPUs (AMD EPYC)."]}}